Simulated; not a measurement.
{"formula": "BiCl2F", "space_group": "Immm", "property": "Bader charges", "method": {"name": "r²SCAN+rVV10, with Bader's analysis of the density", "program": "our DFT code", "known_error": "In our tests on over 100 crystals, our DFT code's and VASP's mean charges of an element differed by 0.01 e in the median, and by about 0.3 e at most, in perchlorates, where our DFT code's match a calculation with all the electrons."}, "notes": ["A Bader charge is not an oxidation state: in a salt it's usually smaller, and in an alloy it also counts how the atoms share the space.", "Our own script averages the atoms' charges, and gives any maximum of the density on a bond between two like atoms of a non-metal or metalloid to those atoms.", "The values leave out spin–orbit coupling.", "The remaining notes are on the crystal's structure and ground state.", "Without spin–orbit coupling, the gap in r²SCAN+rVV10 of a compound of Pb, Bi or Po can be far wider than the real one, as it is in PbTe and Bi₂Te₃.", "With spin–orbit coupling a gap in r²SCAN+rVV10 is usually too narrow, so it needn't be nearer the real one than the gap without."], "caution": "The crystal's structure or ground state is in some doubt; see the notes after the results.", "structure": {"cell": {"a": 4.105, "b": 4.506, "c": 10.927}, "sites": [["Bi", "2a", 0, 0, 0], ["Cl", "4j", 0.5, 0, 0.1659], ["F", "2d", 0.5, 0, 0.5]], "relaxed_in": "r²SCAN+rVV10", "starting_structure": "a calculated one from the Alexandria database"}, "values": {"mean_charges_e": {"Bi": 1.96, "Cl": -0.6, "F": -0.77}, "mean_basin_volumes_Å3": {"Bi": 19.5, "Cl": 31.8, "F": 17.9}}, "ground_state": {"method": "r²SCAN+rVV10", "program": "our DFT code", "energy_above_hull_meV_per_atom": 67, "magnetic_order": "none"}, "notes_on_the_results": {"notes": ["The remaining notes are on the crystal's structure and ground state.", "The crystal's relaxation moved far from the starting structure."]}, "run_times": {"this_property": ["Our DFT code, r²SCAN+rVV10 single point with Bader charges (4 atoms, 432 k-points): 13 s on 4 vCPUs (Intel Xeon)."]}}